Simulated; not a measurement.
{"formula": "MgZrS3", "space_group": "P2_1/m", "property": "effective masses", "method": {"name": "r²SCAN without spin–orbit coupling or phonons, as the bare bands' conductivity masses, averaged over each edge's carriers at 300 K", "program": "The DFT code and BoltzTraP2 26.3.1", "known_error": "In our tests against HSE06 with spin–orbit coupling, r²SCAN's mean masses were 8% off for the electrons of 12 semiconductors and 13% off for the holes of nine, which were mostly too light."}, "notes": ["A carrier's mass is the harmonic mean over directions.", "The distance to the next band is the least at one k-point, among the states within 0.1 eV of the edge.", "The remaining notes are on the crystal's structure and ground state.", "The gap in r²SCAN is typically 20 to 30% too narrow, by our tests."], "structure": {"cell": {"a": 6.507, "b": 3.72, "c": 9.065, "beta": 101.44}, "sites": [["Mg", "2e", 0.2179, 0.25, 0.4615], ["Zr", "2e", 0.3468, 0.25, 0.8341], ["S", "2e", 0.5428, 0.25, 0.3427], ["S", "2e", 0.7291, 0.25, 0.9954], ["S", "2e", 0.9925, 0.25, 0.6717]], "relaxed_in": "r²SCAN", "starting_structure": "a calculated one from the Alexandria database"}, "values": {"electron_mass_mₑ": 0.79, "electron_masses_by_direction_mₑ": {"along b": 0.32, "at 12° from [10−1]": 2.6, "at 7° from [101]": 4.1}, "electron_density_of_states_mass_mₑ": 1.4, "effective_density_of_conduction_states_at_300_K_per_cm3": 4e+19, "conduction_bottom_at": "Γ", "distance_to_the_next_conduction_band_eV": 0.31, "hole_mass_mₑ": 0.87, "hole_masses_by_direction_mₑ": {"normal to the ab plane": 0.48, "along a": 1.4, "along b": 1.6}, "hole_density_of_states_mass_mₑ": 0.97, "effective_density_of_valence_states_at_300_K_per_cm3": 2.4e+19, "valence_top_at": "Γ", "distance_to_the_next_valence_band_eV": 0.04}, "ground_state": {"method": "r²SCAN", "program": "dft", "energy_above_hull_meV_per_atom": 46, "magnetic_order": "none"}, "run_times": {"this_property": ["r²SCAN single point with band energies (10 atoms, 48 k-points, bands at 77 k-points): 11 s on 4 vCPUs (AMD EPYC).", "r²SCAN single point with band energies, 4 runs (10 atoms, 48 k-points): from 7 s (bands at 320 k-points) to 11 s (bands at 288 k-points) on 16 vCPUs (AMD EPYC), summing to 38 s.", "BoltzTraP2, band interpolation and Boltzmann transport (10 atoms, 6 bands, 591 irreducible k-points): 8 s on 4 vCPUs (AMD EPYC).", "Together these used 11 vCPU-minutes."]}}